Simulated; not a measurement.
{"formula": "Ni31Si12", "space_group": "P321", "property": "the elastic constants, and the bulk, shear and Young's moduli", "method": {"name": "small strains, starting from the crystal as relaxed in r²SCAN+D3", "program": "our DFT code", "run_in": "r²SCAN+D3", "as_run": ["Our DFT code strained the relaxed crystal, in r²SCAN+D3."], "in_general": "The cell is strained slightly along each independent direction, its atoms are relaxed, and the elastic constants are read from the stresses, in the ground state's own method and magnetic order. The moduli are Hill's means for a dense polycrystal at 0 K. They say how a perfect crystal gives at first, and nothing of when it yields or breaks. Our DFT code, VASP or ABINIT gives the forces and stresses, and our own scripts fit the constants to them. Outside our DFT code they also relax the atoms, and they correct VASP's stress for its cutoff."}, "notes": ["Our DFT code strained the relaxed crystal, in r²SCAN+D3."], "structure": {"cell": {"a": 6.563, "c": 12.085}, "sites": [["Ni", "1a", 0, 0, 0], ["Ni", "2c", 0, 0, 0.4027], ["Ni", "2d", "1/3", "2/3", 0.0666], ["Ni", "2d", "1/3", "2/3", 0.5727], ["Ni", "6g", 0.0337, 0.3579, 0.1949], ["Ni", "6g", 0.0366, 0.7022, 0.6978], ["Ni", "6g", 0.0596, 0.6921, 0.9034], ["Ni", "6g", 0.0779, 0.4115, 0.4045], ["Si", "2c", 0, 0, 0.2065], ["Si", "2d", "1/3", "2/3", 0.2737], ["Si", "2d", "1/3", "2/3", 0.7753], ["Si", "3e", 0.3507, 0, 0], ["Si", "3f", 0.6822, 0, 0.5]], "relaxed_in": "r²SCAN+D3", "starting_structure": "a measured one from the Crystallography Open Database"}, "values": {"bulk_modulus_in_GPa": 233, "shear_modulus_in_GPa": 80, "Young's_modulus_in_GPa": 215}, "notes_on_the_results": {"notes": ["Elastic constants in GPa (atoms relaxed under strains of about 2%, x along a and y in the plane of a and b): C₁₁ = 356, C₁₂ = 189, C₁₃ = 164, C₃₃ = 350, C₄₄ = 69.1, C₁₄ = −2.0.", "A polycrystal, by Hill's mean: bulk modulus 233 GPa, shear modulus 79.9 GPa, Young's modulus 215 GPa, Poisson's ratio 0.35."]}, "run_times": {"this_calculation": ["Our DFT code, r²SCAN+D3 relaxation in a fixed cell for the elastic constants, 4 runs (43 atoms, 600 k-points): from 42 min (4 steps) to 80 min (5 steps) on 16 vCPUs (AMD EPYC), summing to 4.0 h."]}}